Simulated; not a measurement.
{"formula": "InSnBr2Cl", "space_group": "Imm2", "property": "electric field gradients and quadrupole couplings", "method": {"name": "r²SCAN+rVV10", "program": "dft", "known_error": "In our tests on 74 crystals, 83 quadrupole couplings of various elements lay typically 10% from the measured ones, and within 25% four times in five, though small ones can be far off."}, "notes": ["The gradients are for atoms at rest. Vzz is the tensor's principal value of largest size. A coupling is the size of eQVzz/h, for the isotope's tabulated quadrupole moment Q (Stone, IAEA, INDC(NDS)-0833, 2021).", "Spin–orbit coupling is left out, which can move the gradients at and beside In and Sn. In our tests it moved some heavy elements' by next to nothing, and Bi's in Bi₂Se₃ by over half."], "caution": "The crystal's structure or ground state is in some doubt; see the notes after the results.", "structure": {"cell": {"a": 4.346, "b": 9.436, "c": 7.104}, "sites": [["In", "2a", 0, 0, 0], ["Sn", "2a", 0, 0, 0.4136], ["Br", "4d", 0, 0.2923, 0.8294], ["Cl", "2b", 0, 0.5, 0.2903]], "relaxed_in": "r²SCAN+rVV10", "starting_structure": "a calculated one, made by putting other elements into a structure from the Materials Project or the Crystallography Open Database and relaxing it with the learned potential PET-OMat"}, "values": {"sites": {"In": {"Vzz_1e21_V_per_m2": -11.2, "asymmetry": 0.75, "isotope": "115In", "quadrupole_coupling_size_MHz": 209, "highest_NQR_line_MHz": 33.2}, "Sn": {"Vzz_1e21_V_per_m2": -20.6, "asymmetry": 0.14}, "Br": {"Vzz_1e21_V_per_m2": -13.8, "asymmetry": 0.55, "isotope": "79Br", "quadrupole_coupling_size_MHz": 103, "highest_NQR_line_MHz": 54.0}, "Cl": {"Vzz_1e21_V_per_m2": -12.1, "asymmetry": 0.74, "Vzz_axis": "along b", "isotope": "35Cl", "quadrupole_coupling_size_MHz": 23.9, "highest_NQR_line_MHz": 13.0}}}, "ground_state": {"method": "r²SCAN+rVV10", "program": "dft", "energy_above_hull_meV_per_atom": 47, "magnetic_order": "none"}, "notes_on_the_results": {"notes": ["By Löwdin's projections, Cl's p orbital along the axis of Vzz holds 1.94 electrons, and the two across it 1.73 each on average. These counts move charge from anions to cations, so they compare only between sites with like neighbours, and to about 0.03 electron. In our tests such counts followed large changes of a gradient, but not always those of about 10%.", "The remaining notes are on the crystal's structure and ground state.", "The crystal's relaxation began in space group P1 with 5 atoms in the primitive cell, and ended within 0.03 Å of the higher symmetry of space group Imm2.", "At its size, the gap in r²SCAN+rVV10 is typically 20 to 40% too narrow, by our tests, and can be under half the real one."]}, "run_times": {"this_property": ["r²SCAN+rVV10 single point with electric field gradients (5 atoms, 294 k-points): 38 s on 4 vCPUs (Intel Xeon).", "r²SCAN+rVV10 single point (5 atoms, 294 k-points): 45 s on 4 vCPUs (Intel Xeon).", "Together these used 5.5 vCPU-minutes."]}}